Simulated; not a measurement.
{"formula": "La2RuCuN", "space_group": "P4/mmm", "property": "optical response and colour of a metal", "method": {"name": "r²SCAN", "program": "dft", "known_error": "In our tests on 21 metals, its reflectance near 633 nm missed the measured one by 4 percentage points in the median, but by 19 to 28 in copper, TiN and AuAl₂, and in an earlier test by 38 in VN."}, "notes": ["The spectrum is that of independent particles, without local fields or spin–orbit coupling. The free electrons' damping isn't calculated, but taken as 0.1 eV. The transitions between bands are smeared by 0.1 eV, and their lifetimes, which would smooth peaks and dips, are left out.", "A reflectance is a flat surface's at normal incidence, and the colour is that of its mirror reflection in daylight. They and ε are means over polarisations. The film is free-standing and has that mean ε, and the sunlight is AM1.5G. The sphere is far smaller than the wavelength, and a value for a range is a mean over photon energy.", "r²SCAN puts the filled d bands of Cu too high, so any transitions from them begin too low, in a true metal by some tenths of an eV. r²SCAN misplaces the f levels of La, so the transitions from or to them are unreliable.", "The lowest plasmon is taken as the first energy at which ε₁ rises through zero with an ε₂ under 2, or under 5 if that zero is sharp. The strongest peak of energy loss can lie far higher. Over 8 eV ε₁ often grazes zero, so the plasmon can be many eV wide, and another zero could have counted. Its energy hasn't been tested against measurement."], "structure": {"cell": {"a": 5.221, "c": 3.817}, "sites": [["La", "2e", 0, 0.5, 0.5], ["Ru", "1a", 0, 0, 0], ["Cu", "1c", 0.5, 0.5, 0], ["N", "1b", 0, 0, 0.5]], "relaxed_in": "r²SCAN", "starting_structure": "a calculated one from the Alexandria database"}, "values": {"unscreened_plasma_energy_of_free_electrons_eV": 4.08, "least_unscreened_plasma_energy_over_polarisations_eV": 3.99, "polarisation_of_plasmon_and_onset": "none, as they are those of the mean ε", "lowest_plasmon_eV": 11.78, "interband_onset_eV": null, "reflectance_percent": {"450 nm": 45, "550 nm": 58, "633 nm": 61, "650 nm": 62}, "permittivity_at_633_nm": {"ε1": -5.9, "ε2": 20}, "interband_ε2": {"0.5 eV": 52, "0.75 eV": 26, "1 eV": 21, "1.25 eV": 24, "1.5 eV": 22, "2 eV": 18, "3 eV": 8.6, "5 eV": 7.2}, "plasmonic_quality_−ε1/ε2_at_633_nm": 0.3, "colour_CIELAB": {"L*": 80, "a*": -2, "b*": 12, "C*": 12}, "sunlight_absorbed_by_an_opaque_piece_percent": 44, "daylight_through_a_10_nm_film_percent": 29, "width_of_hyperbolic_range_eV": 0.0, "absorption_of_a_small_sphere_in_water_um2_per_um3": {"400 to 700 nm": 22, "700 to 1350 nm": 5.2}, "mean_interband_ε2_from_800_to_2500_nm": 27}, "ground_state": {"method": "r²SCAN", "program": "dft", "energy_above_hull_meV_per_atom": 110, "magnetic_order": "none"}, "notes_on_the_results": {"notes": ["The free electrons' plasma energy is 4.08 eV (4.0 across c and 4.3 along c). The mean ε₁ first rises through zero at 1.03 eV, but with an ε₂ of 23 that is too damped to count as a plasmon. The lowest zero that is sharp, or has little loss, is the plasmon at 11.78 eV.", "Up to 8 eV, the mean ε₂ of the transitions between bands has a local peak of 53 at 0.5 eV. It is already over 1 at 0.3 eV, the lowest energy that is looked at, so no onset is given. A clear window, in which it stays under 1 just above the plasmon, is looked for only where the plasmon lies under 5 eV.", "At 633 nm, depending on the polarisation, it reflects 58% across c and 68% along c, a contrast of 10 points.", "The absorption of a small sphere of it in water has no strong, clear peak between 0.5 and 5 eV, but rises to 63 μm² per μm³ by 5 eV. The sphere's plasmon needs ε₁ near −3.5 and a small ε₂.", "From 0.86 eV to 1.87 eV, ε₁ is negative for one polarisation and positive for another, and that is the widest of several such stretches. But to count as hyperbolic it has to be larger in size than ε₂ in both, and no such range is 0.05 eV wide. Within that stretch it comes nearest at 1.03 eV, where ε is 7.1 + 17i across c and −14 + 34i along c."]}, "run_times": {"this_property": ["r²SCAN single point with independent-particle optics (5 atoms, 588 k-points, 294-point k-mesh for the optics, 93 bands, k·p interpolation between the k-points): 38 s on 4 vCPUs (AMD EPYC)."]}}